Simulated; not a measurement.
{"formula": "ZrRhPdAu", "space_group": "Pmmm", "property": "orbital make-up of the electronic states", "method": {"name": "r²SCAN, with Löwdin's projections of the states", "program": "our DFT code", "known_error": "In our tests on 61 crystals, our DFT code and VASP agreed within 0.05 eV on a centre and 1 point on a share nine times in ten, but another choice of orbitals often changes a share by 10 to 60% of itself, and typically moves a centre by 0.1 eV, or by 0.3 for an early metal's d and 0.7 for a metal's p."}, "notes": ["Our DFT code projects the states on free atoms' orbitals, made orthogonal by Löwdin's method, and our own script averages over energy, so counts and shares are approximate.", "A shell's centre is the mean energy of the middle 80% of its filled states, over all its element's atoms, and its marks are the means around their 10% and 90% points. Its count includes its share of the bonds, so a formally empty shell has one too.", "Energies are from the Fermi level, and states are counted down to −12 eV, or −17 for Zr 4d. A shell may have gaps between its marks, so its centre is a mean and needn't be a level. Weight in a distant band can pull a mark far out, and the centre too.", "Densities of states are of both spins, and are converged to about 5%, except beside narrow peaks and in dips. Those at the Fermi level are averaged over about 0.1 eV, so beside a steep edge they take in its tail.", "The rest of the states lies in shells that aren't named, such as most elements' outer s, or in no orbital, as between the atoms. Most metals' empty p shells aren't projected on, so their neighbours' counts and shares take in part of that weight.", "These states are calculated without spin–orbit coupling, which would split Au 5d."], "structure": {"cell": {"a": 3.828, "b": 4.014, "c": 4.239}, "sites": [["Zr", "1a", 0, 0, 0], ["Rh", "1f", 0.5, 0.5, 0], ["Pd", "1d", 0.5, 0, 0.5], ["Au", "1g", 0, 0.5, 0.5]], "relaxed_in": "r²SCAN", "starting_structure": "a calculated one from the Alexandria database"}, "values": {"filled_shells": {"Zr 4d": {"electrons_per_atom": 2.9, "centre_eV": -3.97, "lower_mark_eV": -6.7, "upper_mark_eV": -1.5}, "Rh 4d": {"electrons_per_atom": 8.4, "centre_eV": -3.1, "lower_mark_eV": -5.6, "upper_mark_eV": -1.6}, "Pd 4d": {"electrons_per_atom": 9.3, "centre_eV": -4.05, "lower_mark_eV": -6.2, "upper_mark_eV": -2.2}, "Au 5d": {"electrons_per_atom": 9.5, "centre_eV": -5.87, "lower_mark_eV": -6.8, "upper_mark_eV": -3.2}}, "states_at_the_fermi_level_per_eV_per_atom": 0.14, "mean_states_per_eV_per_atom_in_ranges_from_the_fermi_level": {"−1.5 to 0 eV": 0.23, "−0.3 to 0 eV": 0.077, "0 to 0.3 eV": 0.37, "0 to 1.5 eV": 1.13}, "shares_at_the_fermi_level_percent": {"Zr 4d": 43, "Pd 4d": 10, "Rh 4d": 8, "Au 5d": 4, "the rest": 34}, "states_at_the_fermi_level_per_eV_per_atom_of_its_element": {"Zr 4d": 0.24, "Rh 4d": 0.045, "Pd 4d": 0.056, "Au 5d": 0.025}}, "ground_state": {"method": "r²SCAN", "program": "our DFT code", "energy_above_hull_meV_per_atom": 0, "magnetic_order": "none"}, "notes_on_the_results": {"notes": ["Within 1.5 eV of the Fermi level the density of states, per eV and atom and averaged over about 0.1 eV, is highest (1.73) at +0.65 eV. It stays above half of that from +0.28 to +1.33 eV. Within 1.5 eV of the Fermi level it is lowest (0.045) at −0.35 eV."]}, "run_times": {"this_property": ["Our DFT code, r²SCAN single point with density of states (4 atoms, 9×9×9 k-mesh, 4,352-point k-mesh for the density of states): 39 s on 4 vCPUs (AMD EPYC)."]}}